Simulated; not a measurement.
{"formula": "K4CePu3O12", "space_group": "P-1", "property": "refractive index and optical absorption", "method": {"name": "r²SCAN by independent particles, moved to HSE06's gap, without excitons, local fields, phonons or spin–orbit coupling", "program": "dft", "known_error": "We have no test on magnets, and in our tests on 54 other crystals with direct gaps over 1.2 eV, it missed the refractive index measured below the gap by 3% on average."}, "notes": ["Spin–orbit coupling, which is left out, splits a partly filled f shell, and may change the gap and this spectrum markedly.", "The onsets share the error of HSE06's gap. We have no test on such magnets, and in our tests on four magnetic dioxides of actinides HSE06 missed the measured gap by 0.3 eV on average.", "Coordinates of k are in the reciprocal axes of the conventional cell.", "The remaining notes are on the crystal's structure and ground state.", "The crystal's structure is within 0.1 Å of space group R-3.", "A partly filled 5f shell has several states in r²SCAN, and a calculation can end in one that is up to 0.1 eV per atom above the lowest, with another gap and another ranking of the magnetic orders. An order of the 5f electrons can distort a crystal far more here than it really does: in our tests it strained a cubic one by 3.5%.", "r²SCAN puts the filled 5f levels of plutonium too high and the empty ones too low, so the real gap may be much wider than r²SCAN's, as it was by 1.5 to 2 eV in our tests of three dioxides.", "With spin–orbit coupling a gap in r²SCAN is usually too narrow, so it needn't be nearer the real one than the gap without.", "r²SCAN can choose the wrong magnetic order, or give one to a crystal that really has none."], "caution": "Some of these results are doubtful; see the notes after them.", "values": {"refractive_index_at_long_wavelengths": 2.17, "electronic_permittivity": 4.73, "refractive_index_at_589_nm": 2.32, "refractive_index_at_589_nm_by_polarisation": {"at 49° from c": 2.24, "at 47° from b": 2.28, "at 53° from a": 2.43}, "birefringence_at_long_wavelengths": 0.086, "birefringence_at_589_nm": 0.183, "abbe_number": null, "onset_of_direct_absorption_at_1_per_μm_eV": 2.63, "onset_above_band_gap_eV": 0.22, "onset_of_direct_absorption_at_10_per_μm_eV": 2.67, "direct_absorption_at_589_nm_per_μm": 0, "efficiency_of_an_ideal_solar_cell_0.5_μm_thick_by_direct_absorption_percent": 10.0}, "structure": {"cell": {"a": 7.413, "b": 7.416, "c": 7.426, "alpha": 109.45, "beta": 109.46, "gamma": 109.43}, "sites": [["K", "1a", 0, 0, 0], ["K", "1e", 0.5, 0.5, 0], ["K", "1f", 0.5, 0, 0.5], ["K", "1g", 0, 0.5, 0.5], ["Ce", "1b", 0, 0, 0.5], ["Pu", "1c", 0, 0.5, 0], ["Pu", "1d", 0.5, 0, 0], ["Pu", "1h", 0.5, 0.5, 0.5], ["O", "2i", 0.0007, 0.2727, 0.7616], ["O", "2i", 0.2387, 0.5024, 0.2316], ["O", "2i", 0.2502, 0.7629, 0.0013], ["O", "2i", 0.2548, 0.2533, 0.491], ["O", "2i", 0.2604, 0.0072, 0.7595], ["O", "2i", 0.4928, 0.7357, 0.7384]], "relaxed_in": "r²SCAN", "starting_structure": "a calculated one from the Alexandria database"}, "ground_state": {"method": "r²SCAN", "program": "dft", "energy_above_hull_meV_per_atom": 39, "magnetic_order": "ferrimagnetic", "kind_of_order_is_decided_in_this_method": false}, "notes_on_the_results": {"notes": ["Every transition is moved up by 1.58 eV, which makes the least direct gap 2.41 eV, as in HSE06. That is also its band gap. The calculated cell is nearly 4 copies of a smaller one, whose bands it folds together, so the least direct gap here may be an indirect gap of that smaller cell.", "The transition across r²SCAN's least direct gap, at the zone-boundary point k = (0, 0, 0.5) in this cell's folded zone, is forbidden or nearly so: its Kane energy 2|p|²/m is under 0.01 eV. No transition at that point up to 3.0 eV higher has a mean Kane energy of 1 eV.", "Some polarisation reaches 1 per μm at 2.59 eV, and at 2.68 eV all of them do, a spread of 0.09 eV. The first polarisation lies at 50° from b and the last at 35° from b, 84° apart.", "Up to 9 eV, the mean ε₂, smoothed by 0.1 eV, has peaks of 1.7 at 2.7 eV and 6.1 at 6.6 eV.", "The mean index rises by 0.2502 from 656 to 486 nm, for an Abbe number of 5.3, which doesn't count, since the crystal absorbs at or near those wavelengths.", "Sunlight (AM1.5G) offers 7.4 mA/cm² above the band gap of 2.41 eV, of which a film 500 nm thick on a mirror, with no reflection at its front, absorbs 5.2. With only the radiative loss of a perfect absorber with that gap, a film's efficiency would be 10.0%. That is as uncertain as the absorption near the edge.", "The shift exceeds the gap that it corrects, so the strength of the absorption near the edge is uncertain. Where that absorption is strong, the index is uncertain too, even at long wavelengths. In a magnet one shift for all transitions is crude, and those within an ion's own shell, which colour many such crystals, are missing. With Pu, spin–orbit coupling could lower the edge by anything from almost nothing to about 1.2 eV, and no value from this spectrum is corrected for that. If p, d or f levels of Pu form a band edge, spin–orbit coupling mixes them, which can brighten a weak or forbidden transition, though not one that parity forbids, and can shrink the spread between polarisations. r²SCAN misplaces the f levels of Ce and Pu, so the transitions from or to them are unreliable.", "The remaining notes are on the crystal's structure and ground state.", "The crystal's relaxation began in space group Im-3m with 20 atoms in the primitive cell, and didn't keep that symmetry.", "The ground state's moments on plutonium are the spins alone, without the orbital moments that spin–orbit coupling brings. The real moments on plutonium, and their order, may be quite different, or they may vanish.", "The magnetic order is undecided, since most of the net moment is that of Pu spins, alone or in chains or layers, on which the other spins' couplings largely cancel, and no order was obtained that differs only in that these alternate.", "Against the structure on which the magnetic orders were first compared, the lowest one's relaxation shifts atoms by up to 0.16 Å."]}, "run_times": {"this_property": ["HSE06 single point with band energies, 2 runs (20 atoms, 3×3×3 k-mesh, bands at 8 k-points, spin-polarised): 17 to 58 min each on 16 vCPUs (Intel Xeon).", "PBEsol+U single point, 2 runs (20 atoms, 8 k-points, spin-polarised): 18 to 20 s each on 4 vCPUs (AMD EPYC).", "PBEsol+U search for the lowest filling of the orbitals (20 atoms, 8 k-points, spin-polarised, light settings): 93 s on 4 vCPUs (AMD EPYC).", "r²SCAN single point with independent-particle optics, with its SCF unconverged, 2 runs (20 atoms, 5×5×5 k-mesh, spin-polarised): 2.0 min (1 k-point for the optics, 75 empty bands) and 4.3 min (113 empty bands) on 16 vCPUs.", "r²SCAN single point with independent-particle optics, 2 runs (20 atoms, 5×5×5 k-mesh, spin-polarised): 2.9 min (1 k-point for the optics, 75 empty bands) and 13 min (113 empty bands, k·p interpolation between the k-points) on 32 vCPUs (AMD EPYC).", "Together these used 30 vCPU-hours."]}}